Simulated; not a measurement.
{"fragment": "Zn", "formula": "Zn", "face": "Cu(111)", "about": "Part of a network of reactions for the thermal atomic layer deposition of Cu on itself. The slab was cut from the crystal at rev-vdW-DF2's lattice (a = 3.608 Å), and is 6.2 Å thick, with its lowest 50% of atoms held. In rev-vdW-DF2's tests of this slab with Cl, CO and an adatom, a finer k-mesh than the energies' moved an energy of adsorption by up to 0.02 eV (1.4%), a wider cell (where the site was the same) by 0.03 eV (2.2%), and more held layers by 0.04 eV (3.0%), where the percentages are of those energies' mean size.", "method": "Plane-wave PAW DFT. rev-vdW-DF2 made the structures and vibrations, from starts that learned potentials proposed, and r²SCAN+rVV10, optB88-vdW and RPBE are single points on those structures. optB88-vdW is close kin to rev-vdW-DF2, so their agreement shows little, and RPBE has no dispersion, so it binds large fragments too weakly. A star marks what is adsorbed. Each fragment is alone in its cell on a clean face, where a film that grows is crowded and rough. Energies are electronic, with no zero-point energy unless they say so. The slab is Cu64, with its lowest 32 atoms held, in a cell of 0.90 nm² by 22.5 Å, with a dipole correction. Its k-mesh is 2×2 shifted for structures and 4×4 shifted for energies, which are extrapolated from a Gaussian smearing of 0.2 eV. Each energy had a search for lower electronic states. rev-vdW-DF2's also tested for a magnet, and the other methods have spin only where it found one. Free molecules and solids were relaxed in rev-vdW-DF2 too, in cells and meshes of their own, and each method has one cutoff for them and the slab. Atoms count as bonded within 1.22 times the sum of their covalent radii plus 0.1 Å, and hollows of different stacking aren't told apart. Wavenumbers are with the slab held still, so by the reduced mass the stretch of a bond to one of its atoms is too low, by up to about half where that atom is much the lighter.", "search": "The learned potential PET-MAD relaxed 32 starts, which were made by docking it at random sites. Another learned potential relaxed 48 more starts. DFT relaxed 2 of the proposed structures.", "known_errors": ["Against 9 binding energies of H, O and small molecules on Ru, Rh and Ir, derived from measurements, the mean absolute error was 0.33 eV (29% of the mean size) in rev-vdW-DF2, 0.49 (43%) in r²SCAN+rVV10, 0.33 (29%) in optB88-vdW and 0.29 (25%) in RPBE. In rev-vdW-DF2, all of them were too strong. RPBE's error is mostly that of NH₃ and two alkanes, which it binds too weakly or not at all. In rev-vdW-DF2, 7 differences between them of over 0.2 eV (0.61 on average) were 25% off, and 100% had the right sign. So rev-vdW-DF2 missed our pass mark (0.2 eV and 25%, with differences under 50% off and 85% right in sign). Trends between faces are barely tested. No measured case had a halogen, a precursor or a large ligand, or was on Mo or a compound.", "A random 75 early fragments were searched again, about three times as hard and from another seed. In rev-vdW-DF2 that found a state over 0.1 eV lower (3% of a mean formation energy) in 6 of them, by at most 0.8 eV. The larger ones among them had had about 50 to 65 starts on PET-MAD, where later ones have 112."], "adsorption_energy_eV": {"reaction": "Zn(g) → Zn*", "rev-vdW-DF2": -1.09, "r²SCAN+rVV10": -1.52, "optB88-vdW": -1.07, "RPBE": -0.68, "range": "0.84 eV, 77% of their mean size (0.45 eV without RPBE)", "signs": "agree"}, "formation_energy_eV": {"reaction": "Zn(solid) → Zn*", "rev-vdW-DF2": 0.01, "r²SCAN+rVV10": 0.16, "optB88-vdW": -0.02, "RPBE": 0.05, "range": "0.18 eV, of values near zero (0.18 eV without RPBE)", "signs": "too near zero to tell"}, "desorption": {"about": "Whole, by detailed balance with an ideal gas, assuming that every collision sticks with no barrier, on 15 sites a nm². It may react sooner. The adsorbate's atoms vibrate harmonically on a rigid slab, with imaginary modes and those under 50 cm⁻¹ raised to that, which understates the entropy of what is loosely bound.", "°C": [200, 300, 400], "rev-vdW-DF2_zero_point_change_on_adsorbing_eV": 0.02, "free_energy_of_adsorption_at_10_Pa_eV": {"rev-vdW-DF2": [-0.15, 0.04, 0.24], "r²SCAN+rVV10": [-0.58, -0.38, -0.19], "optB88-vdW": [-0.13, 0.06, 0.26], "RPBE": [0.26, 0.46, 0.65]}, "log10_rate_constant_per_s": {"rev-vdW-DF2": [2.4, 4.3, 5.7], "r²SCAN+rVV10": [-2.2, 0.6, 2.5], "optB88-vdW": [2.6, 4.5, 5.9], "RPBE": [6.8, 8.0, 8.8], "range": [9.0, 7.4, 6.3], "range_without_RPBE": [4.8, 3.9, 3.4]}}, "in_rev-vdW-DF2": {"bonded": "Zn to 3 Cu", "bonds_to_the_slab_Å": {"Zn1–Cu(s)": [2.47, 2.47, 2.47]}, "bader_charge_e": 0.19, "work_function_eV": {"clean": 5.02, "with_it": 4.59}, "d_band_centre_of_the_bonded_atoms_when_clean_eV": -2.44, "largest_move_of_a_slab_atom_Å": 0.04, "wavenumbers_cm-1": "62 64 142", "structure_Å": "Zn1 0.00 0.00 1.95; Cu(s) -1.29 -0.76 -0.01; Cu(s) 0.01 1.50 -0.01; Cu(s) 1.31 -0.75 -0.01"}, "run_times": ["a search for a fragment's poses with the learned potential PET-MAD (65 atoms): 66 s on 16 vCPUs (Intel Xeon).", "relaxations with a learned potential, and not DFT (65 atoms): 3 s on one shared H100.", "rev-vdW-DF2 relaxation of a slab, 3 runs (64 to 65 atoms): 29 to 61 s each on 16 vCPUs (AMD EPYC, Intel Xeon).", "rev-vdW-DF2 single point on a slab, with a search for lower electronic states, 3 runs (64 to 65 atoms): 61 to 339 s each on 16 vCPUs (AMD EPYC, Intel Xeon).", "r²SCAN+rVV10 single point on a slab, with a search for lower electronic states, 2 runs (64 to 65 atoms): 156 to 219 s each on 16 vCPUs (AMD EPYC, Intel Xeon).", "optB88-vdW single point on a slab, with a search for lower electronic states, 2 runs (64 to 65 atoms): 45 to 51 s each on 16 vCPUs (AMD EPYC).", "RPBE single point on a slab, with a search for lower electronic states, 2 runs (64 to 65 atoms): 42 to 111 s each on 16 vCPUs (AMD EPYC, Intel Xeon).", "rev-vdW-DF2 force constants of an adsorbate by finite differences in the DFT code (65 atoms): 72 s on 16 vCPUs (AMD EPYC)."]}